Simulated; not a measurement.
{"formula": "ScPtIn", "space_group": "Pnma", "property": "relaxed structure and formation energy", "method": {"name": "r²SCAN", "program": "dft", "known_error": "On alloys and other crystals with few anions or none in our tests, it missed measured formation enthalpies by 0.05 eV per atom and volumes by 1.5% on average. Its competing phases and elements may have used any of our builds. Put on one zero, their energies agreed within 0.13 meV per atom in nine of ten, but about one magnetic run in fifty ended in another state."}, "notes": ["A learned potential took the relaxation's first steps, and DFT finished it. No distortion of lower symmetry was looked for, except any that an order of spins or orbitals brings, so the crystal may be unstable against one.", "The values with spin–orbit coupling rest on a further run, with no atom moved. All the others leave it out.", "The hull is built from a list of measured and predicted phases of these elements, in the same method. Most of those were relaxed by a learned potential and then loosely by DFT, which in a few left the potential's cell as it was.", "In our tests the cohesive energies of 22 transition metals missed by 0.4 eV per atom on average, and a compound carries its elements' errors in proportion.", "The states at the Fermi level are averaged over about 0.1 eV.", "The formation energy is relative to hcp Sc (ferromagnetic in r²SCAN, unlike the real metal; the moments lower that metal by about 40 meV per Sc atom), fcc Pt and tetragonal In."], "structure": {"cell": {"a": 6.589, "b": 4.421, "c": 8.137}, "sites": [["Sc", "4c", 0.0265, 0.25, 0.1778], ["Pt", "4c", 0.2337, 0.25, 0.8857], ["In", "4c", 0.1543, 0.25, 0.5625]], "relaxed_in": "r²SCAN", "before_relaxation": {"source": "a calculated one from the Alexandria database", "space_group": "Pnma", "cell": {"a": 6.585, "b": 4.45, "c": 8.218}, "sites": [["Sc", "4c", 0.0281, 0.25, 0.1793], ["Pt", "4c", 0.2307, 0.25, 0.8855], ["In", "4c", 0.1562, 0.25, 0.5623]]}}, "values": {"formation_energy_eV_per_atom": -0.991, "energy_above_hull_meV_per_atom": 36, "cohesive_energy_eV_per_atom": 5.03, "band_gap_eV": 0.0, "states_at_fermi_level_per_eV_per_atom": 0.5, "unenhanced_sommerfeld_coefficient_mJ_per_K2_per_mol_of_atoms": 1.17, "density_g_per_cm3": 9.94, "volume_Å3_per_atom": 19.76, "magnetic_order": "none", "formation_energy_with_spin_orbit_eV_per_atom": -0.981, "band_gap_with_spin_orbit_eV": 0.0, "states_at_fermi_level_with_spin_orbit_per_eV_per_atom": 0.46, "dimensions_of_bonding": 3, "is_polar": false, "nearest_neighbours_Å": {"Pt–In": 2.68, "Sc–Pt": 2.74}, "neighbours": {"Sc": "5 Pt (1 at 2.74, 2 at 2.84 and 2 at 3.20 Å), 6 In at 3.14 to 3.28 Å and 4 Sc (2 at 3.50 and 2 at 3.66 Å)", "Pt": "4 In (1 at 2.68, 2 at 2.74 and 1 at 2.80 Å) and 5 Sc (1 at 2.74, 2 at 2.84 and 2 at 3.20 Å)", "In": "4 Pt (1 at 2.68, 2 at 2.74 and 1 at 2.80 Å), 6 Sc at 3.14 to 3.28 Å and 2 In at 3.17 Å [distorted cuboctahedron]"}, "shortest_distances_of_other_pairs_Å": {"Pt–Pt": 3.97}, "lowest_mixture_of_other_formulas": [{"formula": "Sc2Pt2In", "space_group": "P4/mbm", "share_of_atoms": 0.476, "formation_energy_eV_per_atom": -1.142, "structure_is_by_analogy": true}, {"formula": "Sc3Pt2In3", "space_group": "P-62m", "share_of_atoms": 0.381, "formation_energy_eV_per_atom": -0.958, "structure_is_from": "OQMD"}, {"formula": "PtIn2", "space_group": "Fm-3m", "share_of_atoms": 0.143, "formation_energy_eV_per_atom": -0.608, "structure_is_from": "the Materials Project"}], "energy_above_that_mixture_meV_per_atom": 5}, "notes_on_the_results": {"notes": ["The crystal lies 36 meV per atom above another structure of this formula, one from the Materials Project in space group P-62m. That structure has a formation energy of −1.027 eV per atom and 19.4 Å³ per atom, and is listed with 9 atoms in its primitive cell. On its own mesh of k-points, that structure's gap is zero in r²SCAN. The Materials Project or the COD lists a sample in that space group.", "The relaxed crystal is itself among the listed phases, one built by analogy with a form of ScPtGa.", "No lower state came from starting with parallel or opposed spins."]}, "run_times": {"relaxation_and_ground_state": ["The learned potential PET-MAD, first guess at the structure, which DFT may not use (12 atoms): 18 s on 4 vCPUs (AMD EPYC).", "r²SCAN single point, 7 runs (12 atoms): from 23 s (144 k-points, light settings) to 55 s (144 k-points, spin-polarised, light settings) on 4 vCPUs (Intel Xeon), summing to 4.6 min.", "r²SCAN single point, 4 runs: from 23 s (12 atoms, 400 k-points) to 49 s (24 atoms, 72 k-points, spin-polarised, light settings) on 16 vCPUs (Intel Xeon), summing to 2.2 min.", "r²SCAN relaxation, 2 runs (12 atoms, 6 steps): 8 s (168 k-points) and 25 s (400 k-points) on 16 vCPUs (AMD EPYC).", "r²SCAN single point with band energies (12 atoms, 200 k-points, bands at 185 k-points): 24 s on 16 vCPUs (Intel Xeon).", "r²SCAN single point with density of states (12 atoms, 108 k-points, 864-point k-mesh for the density of states): 9 s on 16 vCPUs (AMD EPYC).", "r²SCAN+SOC single point with density of states (12 atoms, 108 k-points, 864-point k-mesh for the density of states): 28 s on 16 vCPUs (AMD EPYC).", "Together these used 79 vCPU-minutes."]}}